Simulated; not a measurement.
{"formula": "Ba2ErCu4O8", "space_group": "Cmmm", "property": "orbital make-up of the electronic states", "method": {"name": "r²SCAN, with Löwdin's projections of the states", "program": "our DFT code", "known_error": "In our tests on 61 crystals, our DFT code and VASP agreed within 0.05 eV on a centre and 1 point on a share nine times in ten, but another choice of orbitals often changes a share by 10 to 60% of itself, and typically moves a centre by 0.1 eV, or by 0.3 for an early metal's d and 0.7 for a metal's p."}, "notes": ["Our DFT code projects the states on free atoms' orbitals, made orthogonal by Löwdin's method, and our own script averages over energy, so counts and shares are approximate.", "A shell's centre is the mean energy of the middle 80% of its filled states, over all its element's atoms, and its marks are the means around their 10% and 90% points. Its count includes its share of the bonds, so a formally empty shell has one too.", "What a shell has below the lowest energy that is counted, as in the 2s bands of N, O and F, is left out, so its count can be short.", "Energies are from the Fermi level, and states are counted down to −12 eV, or −17 for Ba 5p. A shell may have gaps between its marks, so its centre is a mean and needn't be a level. Weight in a distant band can pull a mark far out, and the centre too.", "Densities of states are of both spins, and are converged to about 5%, except beside narrow peaks and in dips. Those at the Fermi level are averaged over about 0.1 eV, so beside a steep edge they take in its tail.", "The rest of the states lies in shells that aren't named, such as most elements' outer s, or in no orbital, as between the atoms. Most metals' empty p shells aren't projected on, so their neighbours' counts and shares take in part of that weight.", "The empty d shell of Ba is projected on for the shares, and not for the counts.", "The d shells of Ba and Er are wide enough to take in part of the neighbours' states, so their weight in the filled states and at the Fermi level can be too high.", "These states are calculated without spin–orbit coupling, which would split Ba 5p.", "The remaining notes are on the crystal's structure and ground state.", "Er is calculated as trivalent, with its 4f electrons held in the core, so their moment and levels are left out. Its PAW file is pslibrary's, regenerated with an added f projector that was set by agreement with VASP.", "Without a U, r²SCAN can turn an insulating oxide or halide with moments into a metal.", "r²SCAN can give a metal moments that are too large, or that the real one lacks, and can choose the wrong order."], "structure": {"cell": {"a": 3.845, "b": 27.068, "c": 3.841}, "sites": [["Ba", "4i", 0, 0.1348, 0], ["Er", "2a", 0, 0, 0], ["Cu", "4j", 0, 0.2873, 0.5], ["Cu", "4j", 0, 0.44, 0.5], ["O", "4i", 0, 0.4483, 0], ["O", "4j", 0, 0.0515, 0.5], ["O", "4j", 0, 0.2181, 0.5], ["O", "4j", 0, 0.3545, 0.5]], "relaxed_in": "r²SCAN", "starting_structure": "a calculated one from the Materials Project"}, "values": {"filled_shells": {"Ba 5p": {"electrons_per_atom": 5.9, "centre_eV": -11.39, "lower_mark_eV": -11.7, "upper_mark_eV": -10.1}, "Er 5d": {"electrons_per_atom": 1.2, "centre_eV": -3.88, "lower_mark_eV": -6.2, "upper_mark_eV": -1.7}, "Cu 3d": {"electrons_per_atom": 9.2, "centre_eV": -2.87, "lower_mark_eV": -5.2, "upper_mark_eV": -1.1}, "O 2p": {"electrons_per_atom": 5.1, "centre_eV": -3.21, "lower_mark_eV": -5.9, "upper_mark_eV": -1.0}}, "states_at_the_fermi_level_per_eV_per_atom": 0.15, "mean_states_per_eV_per_atom_in_ranges_from_the_fermi_level": {"−1.5 to 0 eV": 0.75, "−0.3 to 0 eV": 0.2, "0 to 0.3 eV": 0.13, "0 to 1.5 eV": 0.18}, "shares_at_the_fermi_level_percent": {"O 2p": 47, "Cu 3d": 44, "Ba 5d": 1, "the rest": 8}, "states_at_the_fermi_level_per_eV_per_atom_of_its_element": {"Ba 5d": 0.012, "Er 5d": 0.005, "Cu 3d": 0.25, "O 2p": 0.13}}, "ground_state": {"method": "r²SCAN", "program": "our DFT code", "energy_above_hull_meV_per_atom": 0, "magnetic_order_without_4f_moments": "antiferromagnetic"}, "notes_on_the_results": {"notes": ["Within 1.5 eV of the Fermi level the density of states, per eV and atom and averaged over about 0.1 eV, is highest (1.53) at −1.35 eV. Within 1.5 eV of the Fermi level it is lowest (0.11) at +0.40 eV."]}, "run_times": {"this_property": ["Our DFT code, r²SCAN single point with density of states, 2 runs (30 atoms, 147 k-points, 720-point k-mesh for the density of states, spin-polarised): 4.7 to 5.2 min each on 16 vCPUs (AMD EPYC).", "Of these, the runs added for the analysis of the shells (methods run: r²SCAN) used 76 vCPU-minutes.", "Of these, the runs added for the analysis of the Fermi level (methods run: r²SCAN) used 83 vCPU-minutes.", "A calculation may also rest on runs that weren't added for it."]}}